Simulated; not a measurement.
{"step": "CH3CCCCH2* → CH3CCCCH* + H*", "face": "Mo(110)", "about": "Part of a network of reactions for the thermal atomic layer deposition of Mo on itself. The slab was cut from the crystal at rev-vdW-DF2's lattice (a = 3.149 Å), and is 6.7 Å thick, with its lowest 50% of atoms held. In rev-vdW-DF2's tests of this slab with Cl, CO and an adatom, a finer k-mesh than the energies' moved an energy of adsorption by up to 0.03 eV (1.5%), a wider cell (where the site was the same) by 0.02 eV (0.8%), and more held layers by 0.02 eV (0.9%), where the percentages are of those energies' mean size. ", "method": "Plane-wave PAW DFT in our DFT code. rev-vdW-DF2 made the structures and vibrations, from starts that learned potentials proposed, and r²SCAN+rVV10, optB88-vdW and RPBE are single points on those structures. optB88-vdW is close kin to rev-vdW-DF2, so their agreement shows little, and RPBE has no dispersion, so it binds large fragments too weakly. A star marks what is adsorbed. Each fragment is alone in its cell on a clean face, where a film that grows is crowded and rough. Energies are electronic, with no zero-point energy unless they say so. The slab is Mo64, with its lowest 32 atoms held, in a cell of 1.12 nm² by 22.5 Å, with a dipole correction. Its k-mesh is 2×2 shifted for structures and 3×3 for energies, which are extrapolated from a Gaussian smearing of 0.2 eV. Each energy had a search for lower electronic states. rev-vdW-DF2's also tested for a magnet, and the other methods have spin only where it found one. Wavenumbers are with the slab held still, so by the reduced mass the stretch of a bond to one of its atoms is too low, by up to about half where that atom is much the lighter. Reactants and products are each at their lowest found, and apart, from runs that aren't among those timed here. Atoms count as bonded within 1.22 times the sum of their covalent radii plus 0.1 Å, and hollows of different stacking aren't told apart.", "search": "The learned potential PET-MAD began 18 scans and 40 guesses with the bonds half made, and refined the lowest, which it also tried at 24 other places. Another learned potential climbed from 32 copies of the lowest tops. DFT tried 2 of the lowest paths, and a lower one may exist. Moves between sites and conformers are taken to be faster than the step. One calculator jumped between all these structures, which is the likely cause of any warning on its trajectory's energy.", "known_errors": ["Against 15 barriers of small molecules on Ru, Rh, Ir and NiAl, derived from measurements (three are those of functionals that match molecular beams, one of them RPBE), the mean absolute error was 0.41 eV (46% of the mean size) in rev-vdW-DF2, 0.50 (55%) in r²SCAN+rVV10, 0.35 (39%) in optB88-vdW and 0.16 (18%) in RPBE. On average rev-vdW-DF2 put the 7 from the gas 0.56 eV (77%) too low, the 5 splittings on the surface 0.29 eV (31%) too low and the 3 recombinations 0.28 eV (22%) too high. In rev-vdW-DF2, 29 differences between them of over 0.2 eV (0.87 on average) were 58% off, and 86% had the right sign. So rev-vdW-DF2 missed our pass mark (0.2 eV and 25%, with differences under 50% off and 85% right in sign). RPBE met it. Trends between faces are barely tested. No measured case had a halogen, a precursor or a large ligand, or was on Mo or a silicide.", "A random 162 steps were searched again on PET-MAD alone, about three times as hard and from another seed. In rev-vdW-DF2 its top was over 0.1 eV lower (about 14% of a typical barrier) in 24, and that much higher in 11. Only 10 of the lower ones were converged saddles that lead to the products, and those were at most 0.5 eV lower.", "As a test of the program alone, VASP made r²SCAN+rVV10 single points on the same structures for 1099 steps of smaller fragments without spin. Its barriers differed from our DFT code's by a mean 0.004 eV (0.6% of their mean size), and by at most 0.03."], "outcome": "The top is a saddle that was converged on DFT's forces, with a negative curvature along its mode. DFT relaxations from its two sides gave the structures before and after it. Those could stop at 0.05 eV/Å, so either may be a shelf and no true minimum.", "top_above_the_reactants_eV": {"rev-vdW-DF2": 0.41, "r²SCAN+rVV10": 0.34, "optB88-vdW": 0.53, "RPBE": 0.56, "range": "0.22 eV, 48% of their mean size (0.19 eV without RPBE)"}, "reaction_energy_eV": {"rev-vdW-DF2": -0.72, "r²SCAN+rVV10": -0.86, "optB88-vdW": -0.63, "RPBE": -0.56, "range": "0.30 eV, 43% of their mean size (0.23 eV without RPBE)", "signs": "agree"}, "rates": {"about": "By transition-state theory, at kT/h over the highest in free energy of the top and the two sides, with no tunnelling, diffusion or count of equivalent paths. Where two fragments meet, a constant is per site, and is to be multiplied by both coverages. The adsorbate's atoms vibrate harmonically on a rigid slab, with imaginary modes and those under 50 cm⁻¹ raised to that, which understates the entropy of what is loosely bound.", "°C": [200, 300, 400], "forward": {"rev-vdW-DF2_zero_point_change_to_the_top_eV": -0.16, "rev-vdW-DF2_prefactor_over_the_top_at_300_°C_per_s": "3.7e+12", "log10_rate_constant_per_s": {"rev-vdW-DF2": [9.9, 10.4, 10.7], "r²SCAN+rVV10": [10.6, 11.0, 11.2], "optB88-vdW": [8.5, 9.3, 9.8], "RPBE": [8.2, 9.0, 9.6], "range": [2.4, 2.0, 1.6], "range_without_RPBE": [2.1, 1.7, 1.4]}}, "backward": {"rev-vdW-DF2_zero_point_change_to_the_top_eV": -0.03, "rev-vdW-DF2_prefactor_over_the_top_at_300_°C_per_s": "1.2e+13", "log10_rate_constant_per_s": {"rev-vdW-DF2": [1.3, 3.4, 4.9], "r²SCAN+rVV10": [0.5, 2.7, 4.3], "optB88-vdW": [1.0, 3.1, 4.6], "RPBE": [1.4, 3.5, 4.9], "range": [0.9, 0.8, 0.6], "range_without_RPBE": [0.8, 0.7, 0.6]}}}, "in_rev-vdW-DF2": {"apart": {"CH3CCCCH2*": "C to 1 Mo; C to 3 Mo (×3)", "CH3CCCCH*": "C to 3 Mo (×4)", "H*": "H to 3 Mo"}, "along_the_path": {"before": {"eV_against_the_top_on_the_structures_mesh": -0.36, "parting_C1–H3_Å": 1.12, "bonded": "C to 2 Mo; C to 3 Mo (×3)"}, "top": {"eV_against_the_top_on_the_structures_mesh": 0.0, "parting_C1–H3_Å": 1.46, "bonded": "C to 3 Mo (×4); H to 2 Mo"}, "after": {"eV_against_the_top_on_the_structures_mesh": -1.16, "parting_C1–H3_Å": 3.27, "bonded": "C to 3 Mo (×4); H to 3 Mo"}}, "at_the_top": {"bonds_to_the_slab_Å": {"C1–Mo(s)": [2.28, 2.29, 2.38], "H3–Mo(s)": [1.93, 2.12], "C4–Mo(s)": [2.2, 2.23, 2.36], "C5–Mo(s)": [2.2, 2.21, 2.35], "C6–Mo(s)": [2.19, 2.31, 2.32]}, "own_bonds_Å": {"C1–C4": 1.44, "C4–C5": 1.43, "C5–C6": 1.43, "C6–C7": 1.52}, "bader_charge_e": -1.97, "bader_charges_e": {"C1": -0.47, "C4": -0.48, "C5": -0.51, "C6": -0.53, "C7": 0.03}, "work_function_eV": {"clean": 4.84, "with_it": 4.35}, "d_band_centre_of_the_bonded_atoms_when_clean_eV": -0.21, "largest_move_of_a_slab_atom_Å": 0.17, "wavenumbers_cm-1": "986i 116 141 198 234 269 288 344 373 414 454 514 581 727 788 813 950 973 993 1030 1158 1299 1339 1409 1412 1418 2905 2968 2977 2979", "structure_Å": "C1 0.00 0.00 1.66; H2 0.48 -0.12 2.64; H3 -0.26 -1.42 1.44; C4 -1.11 0.91 1.55; C5 -1.13 2.35 1.52; C6 -2.20 3.29 1.61; C7 -2.84 3.58 2.96; H8 -3.76 4.17 2.85; H9 -3.10 2.63 3.46; H10 -2.14 4.15 3.59; Mo(s) -1.57 -0.90 0.11; Mo(s) 0.37 1.61 0.08; Mo(s) 1.25 -0.98 0.03; Mo(s) -2.62 1.63 0.08; Mo(s) -0.67 4.17 0.11; Mo(s) -3.41 4.26 0.06"}}, "run_times": ["a search for a fragment's poses with the learned potential PET-MAD (74 atoms): 326 s on 16 vCPUs (AMD EPYC).", "a search for a step's saddles with the learned potential PET-MAD (74 atoms): 240 s on 16 vCPUs (AMD EPYC).", "rev-vdW-DF2 search for a saddle and its ends in our DFT code, with the learned potential PET-MAD choosing the steps (74 atoms): 692 s on 16 vCPUs (AMD EPYC).", "rev-vdW-DF2 relaxation of a slab in our DFT code (64 atoms): 29 s on 16 vCPUs (AMD EPYC).", "rev-vdW-DF2 single point on a slab in our DFT code, with a search for lower electronic states, 3 runs (64 to 74 atoms): 19 to 696 s each on 16 vCPUs (AMD EPYC).", "r²SCAN+rVV10 single point on a slab in our DFT code, with a search for lower electronic states, 2 runs (64 to 74 atoms): 123 to 536 s each on 16 vCPUs (AMD EPYC, Intel Xeon).", "optB88-vdW single point on a slab in our DFT code, with a search for lower electronic states, 2 runs (64 to 74 atoms): 37 to 69 s each on 16 vCPUs (AMD EPYC, Intel Xeon).", "RPBE single point on a slab in our DFT code, with a search for lower electronic states, 2 runs (64 to 74 atoms): 32 to 55 s each on 16 vCPUs (AMD EPYC, Intel Xeon).", "searches for saddles and their ends with a learned potential, and not DFT (74 atoms): 26 s on one shared H100.", "rev-vdW-DF2 force constants of an adsorbate by finite differences in our DFT code, 2 runs (74 atoms): 411 to 483 s each on 16 vCPUs (AMD EPYC)."]}